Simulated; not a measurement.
{"formula": "Sr3YCr2O8", "space_group": "P1", "property": "Bader charges", "method": {"name": "r²SCAN+U (U = 1 eV on Cr), with Bader's analysis of the density", "program": "our DFT code", "known_error": "In our tests on over 100 crystals, our DFT code's and VASP's mean charges of an element differed by 0.01 e in the median, and by about 0.3 e at most, in perchlorates, where our DFT code's match a calculation with all the electrons."}, "notes": ["Sites are numbered by element in the order of the structure's list, and are given only where an element's atoms differ by 0.05 e or more.", "A Bader charge is not an oxidation state: in a salt it's usually smaller, and in an alloy it also counts how the atoms share the space.", "Our own script averages the atoms' charges, and gives any maximum of the density on a bond between two like atoms of a non-metal or metalloid to those atoms.", "The remaining notes are on the crystal's structure and ground state.", "In our tests on oxides, the gap in r²SCAN with a U missed measured ones by 0.5 eV on average, and was about as often too wide as too narrow.", "r²SCAN+U can choose the wrong magnetic order, or give one to a crystal that really has none.", "With a U, an order of the d orbitals can distort a crystal far more than it really does."], "caution": "The crystal's structure or ground state is in some doubt; see the notes after the results.", "values": {"mean_charges_e": {"Sr": 1.58, "Y": 2.2, "Cr": 1.95, "O": -1.36}, "charges_of_unlike_sites_e": {"Cr1": 1.86, "Cr2": 2.05, "O1": -1.39, "O2": -1.3, "O3": -1.34, "O4": -1.4, "O5": -1.46, "O6": -1.29, "O7": -1.34, "O8": -1.34}, "mean_basin_volumes_Å3": {"Sr": 15.8, "Y": 13.2, "Cr": 7.0, "O": 13.2}}, "structure": {"cell": {"a": 5.42, "b": 5.421, "c": 6.686, "alpha": 66.14, "beta": 89.57, "gamma": 88.84}, "sites": [["Sr", "1a", 0, 0, 0], ["Sr", "1a", 0.0037, 0.7144, 0.5752], ["Sr", "1a", 0.5031, 0.5035, 0.9953], ["Y", "1a", 0.476, 0.1929, 0.5604], ["Cr", "1a", 0.5024, 0.858, 0.285], ["Cr", "1a", 0.9996, 0.3604, 0.2843], ["O", "1a", 0.0506, 0.1868, 0.6073], ["O", "1a", 0.2512, 0.1206, 0.2735], ["O", "1a", 0.2572, 0.5997, 0.2906], ["O", "1a", 0.4859, 0.7374, 0.6054], ["O", "1a", 0.5169, 0.0322, 0.93], ["O", "1a", 0.7458, 0.5758, 0.3173], ["O", "1a", 0.7468, 0.1077, 0.3], ["O", "1a", 0.9875, 0.5191, 0.976]], "relaxed_in": "r²SCAN+U (U = 1 eV on Cr)", "starting_structure": "a guess, made by putting other elements into a known structure and scaling its cell"}, "ground_state": {"method": "r²SCAN+U", "program": "our DFT code", "energy_above_hull_meV_per_atom": 15, "magnetic_order": "antiferromagnetic", "kind_of_order_is_decided_in_this_method": false}, "notes_on_the_results": {"notes": ["The remaining notes are on the crystal's structure and ground state.", "The crystal's relaxation began in space group Amm2 with 14 atoms in the primitive cell, and didn't keep that symmetry.", "The magnetic order is undecided, since the lowest states are too close to rank with confidence.", "The gap depends on the order: in r²SCAN+U and on the same k-points, another state, with a net moment of 1.0 μB per formula unit, has a gap that is 0.07 eV wider."]}, "run_times": {"this_property": ["Our DFT code, r²SCAN+U single point with Bader charges (28 atoms, 120 k-points, spin-polarised): 2.8 min on 16 vCPUs (AMD EPYC)."]}}